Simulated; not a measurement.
{"formula": "Ag3RuF7", "space_group": "Cm", "property": "elastic stiffness", "method": {"name": "r²SCAN, from the stresses under strains of about 1% with the atoms relaxed, at 0 K", "program": "dft", "known_error": "In our tests of r²SCAN on semiconductors and insulators without moments, the bulk modulus was typically 6% from the measured one (167 crystals), and the shear modulus 4%, mostly too high (57)."}, "notes": ["The constants are the independent ones, in Voigt's notation, with x along a and y in the plane of a and b.", "The first three moduli are a polycrystal's, as Hill's means of Reuss's and Voigt's bounds, and they give the sound speeds and the Debye temperature. The hydrostatic bulk modulus is a single crystal's, in the limit of zero pressure. The minimum conductivity is Cahill's estimate of what vibrations alone would carry in the same solid fully disordered, at high temperature, and isn't the crystal's.", "An elastically stable crystal can still have unstable vibrations.", "The remaining notes are on the crystal's structure and ground state.", "r²SCAN puts Cu's and Ag's filled d levels too high, so such a compound's gap is typically 1 to 2 eV too narrow, and can close."], "caution": "Some of these results are doubtful; see the notes after them.", "structure": {"cell": {"a": 7.731, "b": 7.372, "c": 6.245, "beta": 121.63}, "sites": [["Ag", "2a", 0, 0, 0], ["Ag", "4b", 0.002, 0.2347, 0.4359], ["Ru", "2a", 0.4604, 0, 0.923], ["F", "2a", 0.1583, 0, 0.7362], ["F", "2a", 0.3723, 0, 0.1783], ["F", "2a", 0.6384, 0, 0.7887], ["F", "4b", 0.1398, 0.3135, 0.1646], ["F", "4b", 0.3644, 0.2241, 0.7075]], "relaxed_in": "r²SCAN", "starting_structure": "a calculated one from the Alexandria database"}, "values": {"bulk_modulus_GPa": 42.3, "shear_modulus_GPa": 16.2, "young_modulus_GPa": 43.1, "poisson_ratio": 0.33, "elastically_stable": true, "elastic_constants_GPa": {"C11": 71.6, "C12": 42.8, "C13": 40.7, "C22": 57.2, "C23": 39.4, "C33": 90.6, "C44": 19.8, "C55": 19.6, "C66": 18.6, "C15": 23.1, "C25": 14.8, "C35": 17.6, "C46": 5.3}, "density_g_per_cm3": 6.11, "hydrostatic_bulk_modulus_GPa": 32.9, "bulk_modulus_bounds_GPa": [32.9, 51.7], "shear_modulus_bounds_GPa": [14.4, 18.0], "universal_anisotropy_index": 1.8, "bulk_over_shear_modulus": 2.61, "young_moduli_along_x_y_z_GPa": [29.9, 28.2, 59.0], "linear_compressibilities_along_x_y_z_per_TPa": [13.7, 10.8, 5.94], "longitudinal_sound_speed_km_per_s": 3.23, "transverse_sound_speed_km_per_s": 1.63, "mean_sound_speed_km_per_s": 1.83, "debye_temperature_K": 227, "minimum_lattice_thermal_conductivity_W_per_m_K": 0.63}, "ground_state": {"method": "r²SCAN", "program": "dft", "energy_above_hull_meV_per_atom": 74, "magnetic_order": "none"}, "notes_on_the_results": {"notes": ["The crystal is so anisotropic that its polycrystal's bulk modulus, and what follows from that, is only a rough guide."]}, "run_times": {"this_property": ["r²SCAN relaxation in a fixed cell for the elastic constants, 9 runs (11 atoms, 360 k-points): from 20 s (3 steps) to 59 s (5 steps) on 16 vCPUs (AMD EPYC), summing to 6.0 min.", "r²SCAN single point for the elastic constants (11 atoms, 360 k-points): 35 s on 4 vCPUs (AMD EPYC).", "Together these used 99 vCPU-minutes."]}}